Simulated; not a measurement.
{"formula": "Ni5ZnAl6", "space_group": "Cmmm", "property": "plasma frequency and Fermi velocity", "method": {"name": "r²SCAN", "program": "The DFT code and BoltzTraP2 26.3.1", "known_error": "In our tests on 28 metals, its plasma frequencies missed the measured ones by 13% in the median and were mostly too high, most of all in the magnets Fe and FeSn, at 1.7 and 2.6 times the measured."}, "notes": ["BoltzTraP2 interpolated the bands from 605 irreducible k-points. The sums over the Fermi surface are at 300 K, without spin–orbit coupling. The plasma frequency is Drude's, unscreened. All electrons are taken to have one mean free path λ, which isn't calculated. Correlations that make electrons heavier are left out."], "structure": {"cell": {"a": 4.08, "b": 12.26, "c": 5.822}, "sites": [["Ni", "2a", 0, 0, 0], ["Ni", "4i", 0, 0.3358, 0], ["Ni", "4j", 0, 0.3347, 0.5], ["Zn", "2d", 0, 0, 0.5], ["Al", "4l", 0, 0.5, 0.2383], ["Al", "8n", 0, 0.1716, 0.244]], "relaxed_in": "r²SCAN", "starting_structure": "a calculated one from the Alexandria database"}, "values": {"plasma_frequency_eV": 5.9, "rms_fermi_velocity_1e5_m_per_s": 7.44, "resistivity_times_mean_free_path_1e-16_ohm_m2": 11.0, "lowest_plasma_frequency_eV": 5.55, "highest_plasma_frequency_eV": 6.21, "resistivity_times_mean_free_path_along_best_axis_1e-16_ohm_m2": 10.0, "resistivity_times_mean_free_path_along_worst_axis_1e-16_ohm_m2": 12.2}, "ground_state": {"method": "r²SCAN", "program": "dft", "energy_above_hull_meV_per_atom": 57, "magnetic_order": "none"}, "notes_on_the_results": {"notes": ["The plasma frequency is 6.21 eV along a, 5.91 along c and 5.55 along b, with a root mean square of 5.90. On their own k-mesh, these sums have 0.29 states per eV and atom at the Fermi level.", "The resistivity times λ is 10.0 × 10⁻¹⁶ Ω m² along a, 10.9 along c and 12.2 along b, with a harmonic mean of 11.0."]}, "run_times": {"this_property": ["r²SCAN single point with band energies, 5 runs (12 atoms, 320 k-points): from 5 s (bands at 99 k-points) to 28 s (bands at 320 k-points) on 16 vCPUs, summing to 79 s.", "BoltzTraP2, band interpolation and Boltzmann transport, 3 runs (12 atoms, 6 bands): from 9 s (261 irreducible k-points) to 14 s (99 irreducible k-points) on 4 vCPUs (Intel Xeon), summing to 34 s.", "Together these used 23 vCPU-minutes."]}}